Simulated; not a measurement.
{"formula": "HfAu4In", "space_group": "C2/m", "property": "surface energy and work function", "of": {"face": "(0 0 1)", "termination": "half a plane of In, with Au at 1.17 Å beneath it as cut"}, "method": {"name": "r²SCAN on a slab", "program": "our DFT code", "known_error": "In our r²SCAN tests, work functions were 0.2 eV too low on average and up to 0.7 (37 faces of 16 crystals), and five elements' mean surface energies within 21% of measurement; compounds' are untested."}, "notes": ["The surface stress is rough: in our test on one face of a metal, it went from 0.8 to 1.9 N/m with the mesh and the thickness.", "The cut leaves half of one plane on each side, and a face that ends in a whole plane can have very different values.", "The cut breaks 29.3 Au–In (2.89 to 2.98 Å) and 11.7 Au–Au (3.04 Å) bonds per nm², for the two new faces together.", "The slab is bare and stoichiometric. A learned potential (PET-OMat) chose its cut and starting positions, from which r²SCAN relaxed it. A reconstruction may have been missed, and no other thickness was tried.", "The values leave out spin–orbit coupling."], "values": {"surface_energy_J_per_m2": 0.9, "work_function_eV": 4.44, "tensile_surface_stress_averaged_over_directions_N_per_m": 1.2, "outer_atoms_move_out_from_slab_middle_A": {"In": -0.04}}, "structure": {"cell": {"a": 9.301, "b": 3.668, "c": 7.086, "beta": 111.56}, "sites": [["Hf", "2a", 0, 0, 0], ["Au", "4i", 0.3356, 0, 0.1577], ["Au", "4i", 0.3339, 0, 0.677], ["In", "2c", 0, 0, 0.5]], "relaxed_in": "r²SCAN", "starting_structure": "a calculated one from the Alexandria database", "slab": {"atoms": 24, "thickness_A": 13.2, "surface_cell": {"a": 5.0, "b": 7.2, "gamma": 108.7}}}, "ground_state": {"method": "r²SCAN", "program": "our DFT code", "energy_above_hull_meV_per_atom": 9, "magnetic_order": "none"}, "repeats": [{"of": "a slab", "report": ["VASP repeated this slab, with its atoms where our DFT code left them. Its figures, with our DFT code's in brackets, are: surface energy 0.89 J/m² (0.9 J/m²); surface stress 1.2 N/m (1.2 N/m); work function 4.44 eV (4.44 eV).", "Its runs were for 2 slabs together."]}], "notes_on_the_results": {"notes": ["Another cut of this face gives 0.94 J/m², as the mean of its two sides."]}, "run_times": {"this_property": ["The learned potential PET-OMat, first guess at the structure, which DFT may not use (6 atoms): 12 s on 4 vCPUs (AMD EPYC).", "The learned potential PET-OMat, screening and relaxations of candidate slabs, 3 runs (at most 112 atoms): from 46 s (1 face) to 4.9 min (16 faces) on 16 vCPUs (AMD EPYC), summing to 6.9 min.", "Our DFT code, r²SCAN relaxation in a fixed cell, 5 runs (cell with vacuum): from 37 s (24 atoms, 40 k-points, 4 steps) to 4.5 min (48 atoms, 30 k-points, 6 steps) on 16 vCPUs, summing to 12 min.", "Our DFT code, r²SCAN single point, 9 runs: from 25 s (6 atoms, 1,800 k-points) to 7.2 min (48 atoms, 64 k-points, cell with vacuum) on 16 vCPUs (Intel Xeon), summing to 21 min.", "Together these used 11 vCPU-hours.", "These runs were for 5 cuts of its faces together."]}}